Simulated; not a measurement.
{"film": "amorphous In–Ga–Zn oxide (In:Ga:Zn = 2:3:1)", "defect": "an oxygen vacancy", "method": "Plane-wave PAW DFT in VASP 6.6.1, with the potentials In_d, Ga_d_GW, Zn, O and H, at 450 eV, in a periodic amorphous cell of about 72 metal atoms, made self-consistent at the one k-point (¼, ¼, ¼). Each run begins with a rough one in PBEsol, which in a charged cell gives a BRMIX warning, as it starts from neutral atoms. Every run is a single point at a structure that r²SCAN relaxed in our DFT code, in a cell that a learned potential had quenched. A defect's structure is a minimum from a search about one site. It needn't be the lowest there, nor its charge the stable one. The cell has one defect for about 100 O, and a uniform background cancels any charge. Its O are matched to the perfect film's by the least movement, which also names any vacant site, and a distance from the defect is from the nearest of that site and its H. r²SCAN and LAK are meta-GGAs, and HSE06 is a screened hybrid. A shift is a core electron's binding energy, as XPS sees it, less its element's mean in the perfect cell. An initial-state shift has no hole, and is that of the depth of r²SCAN's 1s level, for the metals too. A shift with the hole comes from the cost in total energy of taking an electron from one atom's O 1s, In 3d, Ga 2p or Zn 2p shell and out of the cell, while the valence electrons relax, without spin, and the atoms and the other core electrons are held. That cost less the 1s level's depth is set against its mean over eight O, or two atoms of that metal, drawn at random from the perfect cell, and the difference is added to the initial-state shift. A defect's cell is aligned with the perfect one on the levels of the half of the atoms that lie furthest from the defect. The atoms described are any hydroxyl's O, the nearest metal to any H on metal and, where electrons are trapped, the nearby metal or pair of metals whose spheres gain most s electrons in r²SCAN. Beside an H, those must also match the metals that hold the electrons in our DFT code. If that leaves no O or no metal, the most changed one is added, which is that within 4 Å whose 1s level the defect moves most, up or down. In, Ga and Zn count as bonded to O within 2.65, 2.35 and 2.5 Å, and to H within 2.45, 2.2 and 2.25, and H to O within 1.3.", "film's_making": "The film is modelled by 8 cubic, periodic and stoichiometric cells of 174 atoms, with no surface and no hydrogen of their own. A learned potential cooled each from a melt, at 10 K/ps from 1,900 to 700 K, at no pressure. r²SCAN relaxed the cells to zero pressure, though a cube keeps a shear stress of about 1 GPa, and aged them: it put a vacancy (neutral, and +2) or a proton at each O, or a hydride beside each metal atom, relaxed, undid that and relaxed again, and kept any form that was over 0.04 eV lower with no O–O or metal–metal bond. A wider search can still find lower ones. A sputtered or ALD film isn't made so, and its structure may differ.", "known_errors": "An initial-state shift can have the wrong sign beside a defect: in our first 450 or so defects, r²SCAN's hole added 0.4 to 1.0 eV at a hydroxyl, and took 0.3 to 1.0 eV from a metal with trapped electrons, 0.2 ± 0.1 from a hydride's metal and 0.1 ± 0.2 from an O beside a vacancy. Beside a charged defect that was alone, with no free carriers, the shifts would be roughly 0.2 eV higher for each positive charge and lower for each negative one, which can be 100% of them, and that isn't added. The few drawn atoms leave the zero of the shifts with a hole unsure by about 0.04 eV, or 8% of a shift of 0.5 eV. In five defects' cells, a cutoff of 600 eV or four k-points moved r²SCAN's shifts by at most 0.01 eV, or 2% of their mean size. Between gases, such shifts were within about 5% of those of PySCF with all electrons, though each metal had only two or three gases. No larger cell was tried, and no second code has repeated a film.", "lab_check": "Against hydroxyls' measured O 1s shifts in eight crystalline hydroxides and oxyhydroxides, r²SCAN's were 14% (0.16 eV) off on average, mostly too small, which passes our bar of 25%. LAK's and HSE06's were 12% off. In amorphous InGaZnO₄, ZnGa₂O₄ and ZnAl₂O₄, seven separations of O 1s from a metal's line, less the same in that metal's own oxide, were 92% (0.23 eV) off in r²SCAN, which misses that bar, though the sources themselves scatter by 0.1 to 0.3 eV. The shifts of metal–metal bonds in GaSe and InSe had the right sign and were 33% too small, but are too few for a test. No shift at a vacancy or a hydride was checked.", "series": "XPS shifts: oxygen vacancies in amorphous In–Ga–Zn oxide (In:Ga:Zn = 2:3:1)", "cell": {"name": "cell 8, site 119", "atoms_with_no_defect": "In24 Ga36 Zn12 O102", "side_Å": 12.92, "film's_density_g/cm³": 5.81}, "charge": "0", "metals_about_the_vacant_site_in_the_perfect_film": "InGaZn", "atoms_within_4_Å_of_the_defect_or_described_below,_by_their_numbers_in_this_cell,_xyz_in_Å": "the vacant site: 0.00 0.00 0.00; In 20: 0.85 1.02 -1.21; Ga 48: 1.03 0.76 1.52; Zn 71: -1.64 -1.36 -0.46; O 120: -2.16 0.21 -1.61; O 166: 1.31 -0.92 2.20; O 108: -1.87 -1.43 1.52; O 97: -0.67 -2.10 -2.03; O 149: -2.38 1.35 1.48; O 111: -0.82 2.75 -1.33; O 131: 2.15 -2.27 -0.84; O 145: 0.16 0.69 -3.19; In 3: -2.63 1.91 -0.49; O 147: 0.12 1.62 2.97; In 19: 1.84 -2.66 1.24; O 132: 0.00 -3.44 0.66; O 72: 1.89 2.91 -0.67; O 119: 2.68 0.27 -2.38; Ga 45: 0.90 -2.99 -2.04; O 159: 2.72 1.51 2.07; Ga 42: -1.47 2.50 2.60; Ga 31: -1.59 0.18 -3.60; Ga 26: -1.23 -3.07 2.16; Ga 44: -3.06 -0.31 2.56", "about_this_form": ["The film doesn't go back once this defect is undone, so its changes include a lasting rearrangement."], "atoms": [{"line": "O 1s of atom 72", "is": "the most changed O within 4 Å", "neighbours_(and_how_many_O_each_metal_has)": "Zn at 1.98 Å (5 O), In at 2.14 Å (6 O), In at 2.22 Å (4 O), In at 2.35 Å (6 O)", "from_the_defect_Å": 3.53, "in_the_perfect_film": "Zn at 2.06 Å (5 O), In at 2.14 Å (5 O), In at 2.17 Å (6 O), In at 2.30 Å (6 O)", "moved_from_there_Å": 0.14, "initial-state_shift_in_r²SCAN_eV": -0.01, "of_which_the_change_from_the_perfect_film_eV": -0.5, "shift_with_the_hole_eV": {"r²SCAN": -0.46, "LAK": -0.48, "HSE06": -0.48}}, {"line": "In 3d of atom 20", "is": "a metal with a share of the trapped electrons", "neighbours": "O at 2.12, 2.22, 2.30 and 2.40 Å; nearest metal Ga at 2.75 Å", "from_the_defect_Å": 1.8, "in_the_perfect_film": "O at 2.06, 2.08, 2.14, 2.20 and 2.32 Å; nearest metal Zn at 3.20 Å", "moved_from_there_Å": 0.3, "s_electrons_gained_in_r²SCAN": 0.11, "initial-state_shift_in_r²SCAN_eV": 0.56, "of_which_the_change_from_the_perfect_film_eV": 0.17, "shift_with_the_hole_eV": {"r²SCAN": 0.07, "LAK": 0.12, "HSE06": 0.05}}, {"line": "Ga 2p of atom 48", "is": "a metal with a share of the trapped electrons", "neighbours": "O at 1.84, 1.92 and 1.93 Å; nearest metal In at 2.75 Å", "from_the_defect_Å": 1.98, "in_the_perfect_film": "O at 1.84, 1.88, 1.90, 1.94 and 2.31 Å; nearest metal Ga at 2.94 Å", "moved_from_there_Å": 1.44, "s_electrons_gained_in_r²SCAN": 0.11, "initial-state_shift_in_r²SCAN_eV": 0.34, "of_which_the_change_from_the_perfect_film_eV": 0.0, "shift_with_the_hole_eV": {"r²SCAN": -0.13, "LAK": -0.19, "HSE06": -0.13}}], "other_atoms_within_4_Å": {"columns": "the atom (and its neighbours), its distance from the defect in Å, its initial-state shift in r²SCAN, and the change in that from the perfect film, in eV", "rows": ["Zn 71 (4 O) 2.19 0.11 0.28", "O 120 (In2GaZn) 2.71 -0.22 0.16", "O 166 (InGa2) 2.72 -0.16 -0.20", "O 108 (Ga2Zn, was Ga3) 2.80 0.28 -0.39", "O 97 (InGaZn) 2.99 -0.42 0.04", "O 149 (InGa2, was InGa3) 3.11 0.15 -0.33", "O 111 (In3Ga) 3.16 0.75 -0.23", "O 131 (InGa2) 3.24 0.17 0.00", "O 145 (InGaZn2) 3.26 -0.23 -0.12", "In 3 (5 O) 3.28 -0.06 -0.21", "O 147 (Ga3) 3.39 0.41 -0.12", "In 19 (5 O) 3.47 0.06 -0.06", "O 132 (In2Ga) 3.50 -0.07 -0.10", "O 119 (InGa2Zn) 3.59 0.04 -0.29", "Ga 45 (4 O) 3.73 -0.16 -0.08", "O 159 (InGa2) 3.73 0.14 0.13", "Ga 42 (4 O) 3.90 0.17 -0.14", "Ga 31 (5 O) 3.94 -0.22 0.06", "Ga 26 (5 O) 3.95 0.36 -0.04", "Ga 44 (5 O) 4.00 0.17 -0.11"]}, "initial-state_shifts_in_r²SCAN_of_the_cell's_101_O": {"mean_change_from_the_perfect_film_of_the_13_within_4_Å_eV": -0.15, "greatest_eV": {"here": 0.77, "at_the_same_sites_in_the_perfect_film": 0.98}, "number_over_+0.8_eV": {"here": 0, "at_the_same_sites_in_the_perfect_film": 3}}, "mean_seconds_for_one_hole_on_16_vCPUs,_with_the_last_two_starting_from_r²SCAN's_orbitals": {"the start in PBEsol": 280, "r²SCAN": 441, "LAK": 539, "HSE06": 2947}, "run_times": ["r²SCAN ground state, with core levels and field gradients, in VASP, 2 runs (173 to 174 atoms): 654 to 685 s each on 16 vCPUs (Intel Xeon).", "single points with a core hole in r²SCAN, then LAK, then HSE06, in VASP, 3 runs (173 atoms): 3,194 to 4,859 s each on 16 vCPUs (AMD EPYC, Intel Xeon).", "LAK ground state, with core levels and field gradients, in VASP (173 atoms): 914 s on 16 vCPUs (AMD EPYC).", "HSE06 ground state, with core levels and field gradients, in VASP (173 atoms): 2,658 s on 16 vCPUs (Intel Xeon)."]}